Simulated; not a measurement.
{"formula": "Ca3Al2N4", "space_group": "C2/m", "property": "effective masses", "method": {"name": "r²SCAN without spin–orbit coupling or phonons, as the bare bands' conductivity masses, averaged over each edge's carriers at 300 K", "program": "The DFT code and BoltzTraP2 26.3.1", "known_error": "In our tests against HSE06 with spin–orbit coupling, r²SCAN's mean masses were 8% off for the electrons of 12 semiconductors and 13% off for the holes of nine, which were mostly too light."}, "notes": ["A carrier's mass is the harmonic mean over directions.", "The distance to the next band is the least at one k-point, among the states within 0.1 eV of the edge.", "The remaining notes are on the crystal's structure and ground state.", "The gap in r²SCAN is typically 20 to 30% too narrow, by our tests."], "structure": {"cell": {"a": 11.366, "b": 3.36, "c": 8.721, "beta": 130.73}, "sites": [["Ca", "2a", 0, 0, 0], ["Ca", "4i", 0.1724, 0, 0.7893], ["Al", "4i", 0.357, 0, 0.6402], ["N", "4i", 0.2396, 0, 0.3559], ["N", "4i", 0.433, 0, 0.1395]], "relaxed_in": "r²SCAN", "starting_structure": "a calculated one from the Alexandria database"}, "values": {"electron_mass_mₑ": 0.4, "electron_masses_by_direction_mₑ": {"at 11° from [101]": 0.26, "along b": 0.53, "at 8° from [10−1]": 0.57}, "electron_density_of_states_mass_mₑ": 0.41, "effective_density_of_conduction_states_at_300_K_per_cm3": 6.6e+18, "conduction_bottom_at": "Γ", "distance_to_the_next_conduction_band_eV": 1.94, "hole_mass_mₑ": 1.3, "hole_masses_by_direction_mₑ": {"along b": 0.49, "at 5° from a": 3.5, "at 5° from the normal to the ab plane": 36}, "hole_density_of_states_mass_mₑ": 3.6, "effective_density_of_valence_states_at_300_K_per_cm3": 1.7e+20, "valence_top_at": "Γ", "distance_to_the_next_valence_band_eV": 0.37}, "ground_state": {"method": "r²SCAN", "program": "dft", "energy_above_hull_meV_per_atom": 32, "magnetic_order": "none"}, "notes_on_the_results": {"notes": ["The remaining notes are on the crystal's structure and ground state.", "The crystal lies 32 meV per atom above another structure of this formula, a measured one (COD 4321678) in space group P2_12_12_1."]}, "run_times": {"this_property": ["r²SCAN single point with band energies, 2 runs (9 atoms, 81 k-points): 7 s (bands at 1 k-point) and 9 s (bands at 112 k-points) on 4 vCPUs (Intel Xeon).", "r²SCAN single point with band energies, 4 runs (9 atoms, 81 k-points): from 5 s (bands at 256 k-points) to 7 s (bands at 320 k-points) on 16 vCPUs (Intel Xeon), summing to 24 s.", "BoltzTraP2, band interpolation and Boltzmann transport (9 atoms, 3 bands, 591 irreducible k-points): 7 s on 4 vCPUs (AMD EPYC).", "Together these used 7.9 vCPU-minutes."]}}